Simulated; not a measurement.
{"formula": "V2GaC", "space_group": "P6_3/mmc", "property": "surface energy and work function", "of": {"face": "(1 0 -1 0)", "termination": "V2Ga, with 2 C at 0.84 Å beneath it as cut"}, "method": {"name": "r²SCAN on a slab", "program": "dft", "known_error": "In our r²SCAN tests, work functions were 0.2 eV too low on average and up to 0.7 (37 faces of 16 crystals), and five elements' mean surface energies within 21% of measurement; compounds' are untested."}, "notes": ["The surface stress is rough: in our test on one face of a metal, it went from 0.8 to 1.9 N/m with the mesh and the thickness.", "The cut breaks 32.2 V–V (2.77 to 2.92 Å), 21.5 V–Ga (2.69 Å), 10.7 Ga–Ga (2.92 Å) and 10.7 V–C (2.01 Å) bonds per nm², for the two new faces together.", "The slab is bare and stoichiometric. A learned potential (PET-OMat) chose its cut and starting positions, from which r²SCAN relaxed it. A reconstruction may have been missed, and no other thickness was tried."], "structure": {"cell": {"a": 2.917, "c": 12.777}, "sites": [["V", "4f", "1/3", "2/3", 0.586], ["Ga", "2c", "1/3", "2/3", 0.25], ["C", "2a", 0, 0, 0]], "relaxed_in": "r²SCAN", "starting_structure": "a calculated one from the Materials Project", "slab": {"atoms": 40, "thickness_A": 12.6, "surface_cell": {"a": 2.92, "b": 12.78, "gamma": 90.0}}}, "values": {"surface_energy_J_per_m2": 3.11, "work_function_eV": 3.98, "tensile_surface_stress_averaged_over_directions_N_per_m": 1.6, "outer_atoms_move_out_from_slab_middle_A": {"V": -0.22, "Ga": -0.06}}, "ground_state": {"method": "r²SCAN", "program": "dft", "energy_above_hull_meV_per_atom": 0, "magnetic_order": "none"}, "notes_on_the_results": {"notes": ["Another cut of this face gives 2.85 J/m²."]}, "run_times": {"this_property": ["The learned potential PET-OMat, first guess at the structure, which DFT may not use (8 atoms): 13 s on 4 vCPUs (AMD EPYC).", "The learned potential PET-OMat, screening and relaxations of candidate slabs, 3 runs (at most 112 atoms): from 87 s (1 face) to 3.4 min (13 faces) on 16 vCPUs (AMD EPYC), summing to 6.8 min.", "r²SCAN relaxation in a fixed cell (8 atoms, 169 k-points, cell with vacuum, 4 steps): 54 s on 4 vCPUs (Intel Xeon).", "r²SCAN relaxation in a fixed cell, 4 runs (cell with vacuum): from 2.2 min to 9.9 min (both of those: 40 atoms, 39 k-points, 4 steps) on 16 vCPUs, summing to 29 min.", "r²SCAN single point, 4 runs (8 atoms): from 25 s (361 k-points, cell with vacuum) to 4.0 min (2,565 k-points) on 4 vCPUs (Intel Xeon), summing to 7.0 min.", "r²SCAN single point, 6 runs: from 37 s (16 atoms, 1,300 k-points) to 12 min (80 atoms, 50 k-points, cell with vacuum) on 16 vCPUs, summing to 20 min.", "Together these used 15 vCPU-hours.", "These runs were for 5 cuts of its faces together."]}}